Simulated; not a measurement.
{"formula": "FeIr3", "space_group": "Pmmn", "property": "orbital make-up of the electronic states", "method": {"name": "r²SCAN, with Löwdin's projections of the states", "program": "our DFT code", "known_error": "In our tests on 61 crystals, our DFT code and VASP agreed within 0.05 eV on a centre and 1 point on a share nine times in ten, but another choice of orbitals often changes a share by 10 to 60% of itself, and typically moves a centre by 0.1 eV, or by 0.3 for an early metal's d and 0.7 for a metal's p."}, "notes": ["Our DFT code projects the states on free atoms' orbitals, made orthogonal by Löwdin's method, and our own script averages over energy, so counts and shares are approximate.", "A shell's centre is the mean energy of the middle 80% of its filled states, over all its element's atoms, and its marks are the means around their 10% and 90% points. Its count includes its share of the bonds, so a formally empty shell has one too.", "Energies are from the Fermi level, and states are counted down to −12 eV. A shell may have gaps between its marks, so its centre is a mean and needn't be a level. Weight in a distant band can pull a mark far out, and the centre too.", "Densities of states are of both spins, and are converged to about 5%, except beside narrow peaks and in dips. Those at the Fermi level are averaged over about 0.1 eV, so beside a steep edge they take in its tail.", "The rest of the states lies in shells that aren't named, such as most elements' outer s, or in no orbital, as between the atoms. Most metals' empty p shells aren't projected on, so their neighbours' counts and shares take in part of that weight.", "These states are calculated without spin–orbit coupling, which would split Ir 5d.", "The remaining notes are on the crystal's structure and ground state.", "r²SCAN puts the magnetic metals Cr, Fe and Co too low in energy beside many of their compounds, so one that has been made can seem unstable, most of all where that element is among its competing phases.", "r²SCAN can give a metal moments that are too large, or that the real one lacks, and can choose the wrong order."], "caution": "The crystal's structure or ground state is in some doubt; see the notes after the results.", "values": {"filled_shells": {"Fe 3d": {"electrons_per_atom": 6.5, "centre_eV": -3.36, "lower_mark_eV": -5.8, "upper_mark_eV": -0.8}, "Ir 5d": {"electrons_per_atom": 7.9, "centre_eV": -3.74, "lower_mark_eV": -6.5, "upper_mark_eV": -0.8}}, "states_at_the_fermi_level_per_eV_per_atom": 0.7, "mean_states_per_eV_per_atom_in_ranges_from_the_fermi_level": {"−1.5 to 0 eV": 1.03, "−0.3 to 0 eV": 0.88, "0 to 0.3 eV": 0.65, "0 to 1.5 eV": 0.96}, "shares_at_the_fermi_level_percent": {"Ir 5d": 72, "Fe 3d": 19, "the rest": 10}, "states_at_the_fermi_level_per_eV_per_atom_of_its_element": {"Fe 3d": 0.52, "Ir 5d": 0.67}}, "structure": {"origin_choice": 2, "cell": {"a": 4.351, "b": 5.42, "c": 4.663}, "sites": [["Fe", "2a", 0.25, 0.25, 0.1674], ["Ir", "2b", 0.25, 0.75, 0.1631], ["Ir", "4e", 0.25, 0.5009, 0.668]], "relaxed_in": "r²SCAN", "starting_structure": "a calculated one from the Open Quantum Materials Database"}, "ground_state": {"method": "r²SCAN", "program": "our DFT code", "energy_above_hull_meV_per_atom": 46, "magnetic_order": "antiferromagnetic"}, "notes_on_the_results": {"notes": ["Within 1.5 eV of the Fermi level the density of states, per eV and atom and averaged over about 0.1 eV, is highest (1.40) at the upper end of that range. Within 1.5 eV of the Fermi level it is lowest (0.64) at +0.10 eV.", "The remaining notes are on the crystal's structure and ground state.", "Another structure of this formula, one from the Materials Project in space group I4/mmm, lies 30 meV per atom below the crystal.", "Another structure of this formula, one from the Materials Project in space group Pm-3m, lies 15 meV per atom below the crystal.", "In its magnetic order, a distortion shifts atoms by up to 0.01 Å, which is averaged out in the structure that is given."]}, "run_times": {"this_property": ["Our DFT code, r²SCAN single point with density of states (32 atoms, 144 k-points, 700-point k-mesh for the density of states, spin-polarised): 3.6 min on 16 vCPUs (AMD EPYC)."]}}